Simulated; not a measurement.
{"formula": "Cu2C5NH4SBr", "space_group": "Pc", "property": "Pockels effect", "method": {"name": "r²SCAN perturbation theory for χ⁽²⁾, the Raman tensors, the Born charges and the vibrations at Γ, in a clamped cell at 0 K and at low optical frequency", "program": "The DFT code, with our own scripts for combining those by Veithen, Gonze and Ghosez's formula", "known_error": "In our only test against measurement of such a halide of Cu, CuCl's r had the wrong sign."}, "notes": ["The remaining notes are on the crystal's structure and ground state.", "r²SCAN binds monovalent Cu in halides too weakly against divalent Cu and the metal, by 0.3 to 0.5 eV for each Cu atom in our tests against measurement. So it makes the real CuCl, CuBr and CuI unstable, and halides with less Cu too stable.", "r²SCAN puts Cu's and Ag's filled d levels too high, so such a compound's gap is typically 0.6 to 1.1 eV too narrow, and can close."], "structure": {"cell": {"a": 3.937, "b": 7.891, "c": 11.72, "beta": 94.22}, "sites": [["N", "2a", 0, 0.2384, 0], ["H", "2a", 0.173, 0.3768, 0.3935], ["H", "2a", 0.2015, 0.315, 0.8509], ["H", "2a", 0.7372, 0.4905, 0.2074], ["H", "2a", 0.7903, 0.1913, 0.1537], ["Cu", "2a", 0.0133, 0.0076, 0.4692], ["Cu", "2a", 0.4612, 0.1301, 0.6661], ["C", "2a", 0.084, 0.4689, 0.453], ["C", "2a", 0.1012, 0.3596, 0.9293], ["C", "2a", 0.8431, 0.4577, 0.1276], ["C", "2a", 0.8717, 0.2898, 0.0976], ["C", "2a", 0.9552, 0.417, 0.5552], ["S", "2a", 0.946, 0.2024, 0.5991], ["Br", "2a", 0.4595, 0.0547, 0.328]], "relaxed_in": "r²SCAN", "starting_structure": "a measured one from the Crystallography Open Database"}, "values": {"largest_r_pm_per_V": null, "largest_n3r_pm_per_V": null, "largest_n3r_over_the_permittivity_along_the_field_pm_per_V": null}, "ground_state": {"method": "r²SCAN", "program": "dft", "energy_above_hull_meV_per_atom": 233, "magnetic_order": "none"}, "notes_on_the_results": {"notes": ["This run failed a check, so its figures are only in these notes, as calculated, and aren't given as values. The crystal has Cu with Cl or Br, and its gap in r²SCAN is under 2 eV. In our tests r²SCAN made the susceptibilities of CuCl and CuBr a quarter larger than HSE06 did, which by Miller's rule doubles χ⁽²⁾.", "The electrons' response keeps r²SCAN's own gap, which is about 1.7 eV on its k-mesh, though a mesh can miss the band edges. The cell is clamped, as above its acoustic resonances, so the part that a piezoelectric strain adds is left out.", "r in pm/V, with its electrons' and its ions' parts in brackets, and x along a, y along b and z normal to both: r₃₃ = −2.65 (−2.39, −0.26), r₄₂ = −1.66 (−0.85, −0.80), r₁₃ = −1.48 (−2.26, +0.78), r₂₃ = −1.39 (−0.65, −0.74), r₁₁ = +1.10 (+0.31, +0.79), r₅₁ = +0.55 (−2.17, +2.72), and the other independent entries are smaller.", "The largest coefficient for any polarisation of the light and direction of the field is 2.78 pm/V, for light polarised at θ = 32° from z and φ = 72° from x, and a field at θ = 33° from z and φ = 93° from x. The clamped permittivity along that field is 5.01.", "Of that coefficient, taken as positive, the electrons give +2.22 pm/V and the ions +0.55. The ions' largest parts come from the vibrations at 66 cm⁻¹ (+0.30 pm/V, with its kinetic energy 36% on Cu, 31% on Br and 18% on C) and 70 cm⁻¹ (−0.19 pm/V, with 79% on Br and 18% on Cu).", "The electrons' refractive index n at low frequency is 1.930 for light polarised at θ = 47° from z and φ = 0° from x; 2.048 at θ = 43° from z and φ = 180° from x; 2.244 along b (x lies along a, and z is normal to a and b). A field E changes the refractive index n by −n³rE/2.", "The product n³r reaches 24.5 pm/V, for light polarised at θ = 46° from z and φ = 84° from x, and a field at θ = 40° from z and φ = 93° from x. There n is 2.101 and r is 2.64 pm/V, of which the electrons give +1.76 pm/V and the ions +0.88. The ions' largest part comes from the vibration at 66 cm⁻¹ (+0.41 pm/V, with its kinetic energy 36% on Cu, 31% on Br and 18% on C).", "The ratio of n³r to the clamped permittivity along the field reaches 4.85 pm/V, for light polarised at θ = 43° from z and φ = 85° from x, and a field at θ = 31° from z and φ = 95° from x. There n is 2.092, the clamped permittivity is 4.98, and r is 2.64 pm/V, of which the electrons give +1.83 pm/V and the ions +0.81. The ions' largest part comes from the vibration at 66 cm⁻¹ (+0.32 pm/V, with its kinetic energy 36% on Cu, 31% on Br and 18% on C).", "The groups that contain hydrogen are held in one orientation here. In a real crystal such groups often turn or are disordered, which can average their share of the effect away. Copper's filled 3d levels lie too high in r²SCAN, which often makes the gap far too narrow, so the electrons' response may be several times too large."]}, "run_times": {"this_property": ["r²SCAN DFPT Raman tensors and χ⁽²⁾ with their ground state (28 atoms, 36 k-points, 135-point k-mesh for the density and further k-points of its own for the field's response): 4.8 min on 16 vCPUs (Intel Xeon).", "r²SCAN DFPT Γ-point phonons, permittivity and Born charges with their ground state (28 atoms, 48 k-points, further k-points of its own for the field's response): 3.0 min on 16 vCPUs (Intel Xeon).", "Together these used 2.1 vCPU-hours."]}}